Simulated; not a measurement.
{"formula": "Ti3SiN", "space_group": "Cmcm", "property": "electric field gradients and quadrupole couplings", "method": {"name": "r²SCAN", "program": "dft", "known_error": "In our tests on 74 crystals, 83 quadrupole couplings of various elements lay typically 10% from the measured ones, and within 25% four times in five, though small ones can be far off."}, "notes": ["The gradients are for atoms at rest. Vzz is the tensor's principal value of largest size. A coupling is the size of eQVzz/h, for the isotope's tabulated quadrupole moment Q (Stone, IAEA, INDC(NDS)-0833, 2021). A site's number counts its element's sites in the structure's order."], "caution": "Some of these results are doubtful; see the notes after them.", "structure": {"cell": {"a": 3.123, "b": 10.369, "c": 8.037}, "sites": [["Ti", "4c", 0, 0.0503, 0.25], ["Ti", "8f", 0, 0.37, 0.0483], ["Si", "4c", 0, 0.7458, 0.25], ["N", "4a", 0, 0, 0]], "relaxed_in": "r²SCAN", "starting_structure": "a calculated one, made by putting other elements into a structure from the Materials Project or the Crystallography Open Database and relaxing it with the learned potential PET-OMat"}, "values": {"sites": {"Ti1": {"Vzz_1e21_V_per_m2": 6.17, "asymmetry": 0.47, "isotope": "49Ti", "quadrupole_coupling_size_MHz": 36.8, "highest_NQR_line_MHz": 7.72}, "Ti2": {"Vzz_1e21_V_per_m2": 1.68, "asymmetry": 0.14, "isotope": "49Ti", "quadrupole_coupling_size_MHz": 10.0, "highest_NQR_line_MHz": 2.14}, "Si": {"Vzz_1e21_V_per_m2": 2.85, "asymmetry": 0.5}, "N": {"Vzz_1e21_V_per_m2": 0.78, "asymmetry": 0.97, "isotope": "14N", "quadrupole_coupling_size_MHz": 0.385, "highest_NQR_line_MHz": 0.382}}}, "ground_state": {"method": "r²SCAN", "program": "dft", "energy_above_hull_meV_per_atom": 0, "magnetic_order": "none"}, "notes_on_the_results": {"notes": ["By Löwdin's projections, N's p orbital along the axis of Vzz holds 1.40 electrons, and the two across it 1.42 each on average. These counts move charge from anions to cations, so they compare only between sites with like neighbours, and to about 0.03 electron. In our tests an imbalance of under 0.2 electron followed the gradient poorly.", "At Ti1, Ti2 and Si, a coarser mesh of k-points may change the gradient by up to a quarter, or by 0.04 × 10²¹ V/m² where it is small.", "Where the asymmetry is near 1, Vzz's sign and axis say little."]}, "run_times": {"this_property": ["r²SCAN single point with electric field gradients, 2 runs (10 atoms): 10 s (1,470 k-points) and 20 s (3,000 k-points) on 16 vCPUs.", "r²SCAN single point (10 atoms, 648 k-points): 24 s on 4 vCPUs (AMD EPYC).", "Together these used 9.6 vCPU-minutes."]}}